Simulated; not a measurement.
{"property": "core-level binding energies and their shifts (XPS)", "surface": "hydroxylated α-Al₂O₃(0001), with 15.3 bridging OH per nm²", "species": "Si(OEt)4 (tetraethoxysilane), adsorbed whole. No atom of it is within bonding distance of the surface. It accepts 2 hydrogen bonds.", "structure_from": "r²SCAN+rVV10 in our DFT code relaxed it, after a search with a learned potential. It's the lowest structure found in which the adsorbate stays whole, and its reactions, which may lead lower, weren't searched for. In that functional it lies at -1.13 eV from the clean slab and the free adsorbate.", "series": ["Core levels after adsorption of the compounds SiX4 on hydroxylated α-Al₂O₃(0001), with 15.3 bridging OH per nm², changing the ligands", "Core levels after adsorption of the compounds M(OEt)4 on hydroxylated α-Al₂O₃(0001), with 15.3 bridging OH per nm², changing the central atom M", "Core levels after adsorption of Si(OEt)4 on hydroxylated crystalline oxides, changing the oxide", "Core levels after adsorption of Si(OEt)4 on the metals, nitrides and oxides that meet in selective deposition, changing the surface", "Core levels after adsorption of Si(OEt)4 on α-Al₂O₃(0001), changing how the surface is ended"], "slab": "The slab was cut from the bulk crystal, with 4 Al–O₃–Al layers, of which the lowest is held. Each outer Al was replaced by three H. Its back is bare and relaxed. Here its cell has 49 Al, 88 O, 41 H, Si and 8 C in all, on 1.37 nm², which makes 0.73 of the added species per nm².", "definition": "A binding energy is the energy that takes one electron out of that atom's core shell, with the other electrons relaxed and the nuclei held, as in the main line of an X-ray photoelectron spectrum (XPS). It counts from the clean face's vacuum level, with the substrate's own lines held where they are on the clean face, as spectra are aligned in practice. A measured spectrum counts from the sample's Fermi level, and so lies several eV lower, so it's the distances between the lines here, the substrate's included, that compare with one. A shift is this line less the other, so that a positive one is a higher binding energy. Its initial-state part is the change in the depth of the shell's Kohn–Sham level without a hole, and its final-state part is the rest, which is negative where the hole is better screened. Satellites, multiplets and vibrations are left out.", "method": "Plane-wave PAW DFT in VASP 6.6.1, in r²SCAN, HSE06 and PBEsol, all on that one structure, with a cutoff of 450 eV, real-space projectors, Gaussian smearing of 0.05 eV, the Γ point, and the Coulomb kernel cut off across the vacuum. The PAW files are Al_GW, O, H, Si_GW and C. Each energy is the difference of two self-consistent total energies, with and without the hole (ΔSCF). The hole is spherical and has no spin, and the rest of the core is frozen. The runs have no spin. The electron leaves the slab. Our own classical correction turns the thin slab, with a hole in every cell, into a thick solid with one hole. It treats the hole as a charge in a layered dielectric (after Komsa and Pasquarello, Phys. Rev. Lett. 110, 095505, 2013), whose permittivity is the slab's own answer to a field in r²SCAN. With a hole the bands' fillings are held, with few or no empty bands, so VASP's warnings of too few bands and of their order are expected. The energy is minimised until a step gains under 3 meV, or for at most 16 steps (twice, if those still gain over 30), in PBEsol from the ground state's orbitals, and then in each other functional from the last one's. That aims at the state which grows out of the ground state, though where the hole pulls an empty level down, electrons can drift into it. Charges are Bader's, from critic2, and count the hole's own. They're only a rough guide to a shift, since a hole makes its atom's basin swell, and the border between two atoms of one element moves easily. So a species' gain of Bader electrons overstates what the hole draws from the slab, most of all where its atom is bonded to the surface. A bond here is a distance within about 0.4 Å of the sum of two covalent radii.", "scale": "The calculation gives only differences, so each functional is made to match one measured line of each element, which no shift depends on: Si 2p3/2 at 107.1 eV in SiH4 gas (our estimate from the 107.3 eV that Ozaki et al., 2016 give for Si 2p, which we take for the doublet's centre); O 1s at 539.9 eV in H2O gas (as given by Ozaki et al., 2016); C 1s at 290.84 eV in CH4 gas (as given by Wang and Chong, 2025); Al 2p3/2 at 72.7 eV from the Fermi level in aluminium (as given by Preobrajenski et al., 2021), with HSE06 made to match r²SCAN on AlCl3 gas instead. ", "known_errors": "Our lab check was on OH, water and small molecules on oxides, half of them on TiO₂. r²SCAN missed 14 measured shifts between two lines of one element in one sample by 0.30 eV on average, or 11% of their mean size (HSE06 by 0.31 eV and PBEsol by 0.29 eV), and by 1.1 at most, and had the right sign in 14 of the 14 of 0.2 eV or more. It missed 4 distances between lines of unlike elements by 0.34 eV on average, or 0.16% (HSE06 by 0.26 eV and PBEsol by 0.53 eV), and by 0.5 at most. That met our own marks. It had no case like this one, with such a species on this sort of substrate, so these values' errors may be larger. The scale of Al is set in a metallic crystal, and carries over to other materials less well. On such scales r²SCAN's binding energies of gases were off from measurements by -0.1 to +0.1 eV for Sn, -1.2 to -0.3 eV for Ti, -1.1 to -0.3 eV for Cr, +0.3 to +0.4 eV for Fe and +0.2 to +0.9 eV for Co (at most 0.3%), and no other element was tested. A distance between such a line and another element's has that error too, and shifts between like compounds should be surer. On the molecules by which we chose the PAW files, r²SCAN's shifts differed on average from those of all-electron PySCF, whose whole core relaxes, by 0.18 eV for Si (7%; 6 molecules; 0.11 eV in the final-state part alone), 0.03 eV for O (2%; 8 molecules; 0.05 eV in the final-state part alone), 0.05 eV for C (1%; 10 molecules; 0.03 eV in the final-state part alone) and 0.15 eV for Al (6%; 6 molecules; 0.09 eV in the final-state part alone). In tests on a few insulators and semiconductors, a line moved by 0.03 eV on average and 0.16 at most with the holes twice as far apart, at the same coverage (21 holes, in PBEsol); by 0.03 eV on average and 0.10 at most with a thicker slab (9 holes, in PBEsol); by 0.01 eV on average and 0.08 at most with a finer k-mesh (15 holes, in PBEsol); by 0.03 eV on average and 0.13 at most with a cutoff of 600 eV and exact projectors (9 holes, in r²SCAN). Between our thin slabs of one compound, the distance of the substrate's own lines from each other varies by up to about 0.4 eV (0.7 in SrTiO₃). No shift of a surface species from a free molecule was checked against measurements, and such a one also has the error of the face's vacuum level. The lines are for this coverage, and include the field of the species in the other cells. In three PBEsol tests outside metals, a quarter of the coverage moved a line by 0.14 to 0.37 eV, or 14 to 27% of the species' change to the vacuum level. A line also depends on its structure: bonds 0.02 Å shorter moved one molecule's Hf 4f by 0.22 eV.", "substrate": {"about": "Its own lines are of a hole on one atom near the clean slab's middle, which is only 4 Å under its outermost atoms, moved by their initial-state shifts to the mean of that element's atoms there.", "binding_energy_eV": {"Al 2p3/2": {"r²SCAN": 77.52, "HSE06": 77.42, "PBEsol": 77.28}, "O 1s": {"r²SCAN": 534.24, "HSE06": 534.16, "PBEsol": 534.34}}, "standard_deviation_of_those_atoms'_levels_in_r²SCAN_eV": {"Al": 0.13, "O": 0.04}, "electronic_permittivity_in_the_slab's_middle_in_r²SCAN": 3.1, "change_of_the_vacuum_level_from_the_clean_face's_in_r²SCAN_eV": -0.26}, "lines": [{"line": "Si 2p3/2", "atom": "Si1", "which_is": "Si in Si(OEt)4 (which has no bond to the surface), bonded to 4 O", "atoms_like_it_with_itself": 1, "bond_lengths_ang": {"O": [1.62, 1.63, 1.63, 1.63]}, "height_over_the_clean_face's_outermost_heavy_atom_ang": 3.4, "binding_energy_eV": {"r²SCAN": 107.05, "HSE06": 107.09, "PBEsol": 106.87}, "shifts": [{"from": "free Si(OEt)4's Si bonded to 4 O", "eV": {"r²SCAN": -0.45, "HSE06": -0.46, "PBEsol": -0.49}, "initial-state_part_in_r²SCAN_eV": 0.27, "final-state_part_in_r²SCAN_eV": -0.72}], "in_r²SCAN": {"bader_charge_without_and_with_the_hole_e": [3.2, 3.41], "species'_gain_of_bader_electrons_with_the_hole": 0.06, "correction_for_the_hole's_images_already_included_eV": 2.72}}, {"line": "O 1s", "atom": "O2", "which_is": "O in Si(OEt)4 (which has no bond to the surface), bonded to C and Si", "atoms_like_it_with_itself": 4, "bond_lengths_ang": {"C": [1.43], "Si": [1.63]}, "height_over_the_clean_face's_outermost_heavy_atom_ang": 3.3, "binding_energy_eV": {"r²SCAN": 537.03, "HSE06": 537.0, "PBEsol": 537.09}, "shifts": [{"from": "the substrate's own line", "eV": {"r²SCAN": 2.79, "HSE06": 2.85, "PBEsol": 2.75}, "initial-state_part_in_r²SCAN_eV": 2.09, "final-state_part_in_r²SCAN_eV": 0.7}, {"from": "free Si(OEt)4's O bonded to C and Si", "eV": {"r²SCAN": -0.53, "HSE06": -0.54, "PBEsol": -0.57}, "initial-state_part_in_r²SCAN_eV": 0.22, "final-state_part_in_r²SCAN_eV": -0.75}], "in_r²SCAN": {"bader_charge_without_and_with_the_hole_e": [-1.39, -0.78], "species'_gain_of_bader_electrons_with_the_hole": 0.05, "range_of_the_like_atoms'_initial-state_shifts_from_this_one_eV": [-0.09, 0.23], "correction_for_the_hole's_images_already_included_eV": 2.7}}, {"line": "C 1s", "atom": "C3", "which_is": "C in Si(OEt)4 (which has no bond to the surface), bonded to 2 H, O and C", "atoms_like_it_with_itself": 4, "bond_lengths_ang": {"H": [1.09, 1.09], "O": [1.45], "C": [1.51]}, "height_over_the_clean_face's_outermost_heavy_atom_ang": 3.0, "binding_energy_eV": {"r²SCAN": 291.15, "HSE06": 291.2, "PBEsol": 291.1}, "shifts": [{"from": "free Si(OEt)4's C bonded to 2 H, O and C", "eV": {"r²SCAN": -0.85, "HSE06": -0.84, "PBEsol": -0.89}, "initial-state_part_in_r²SCAN_eV": -0.01, "final-state_part_in_r²SCAN_eV": -0.84}], "in_r²SCAN": {"bader_charge_without_and_with_the_hole_e": [0.46, -0.59], "species'_gain_of_bader_electrons_with_the_hole": 0.07, "range_of_the_like_atoms'_initial-state_shifts_from_this_one_eV": [-0.12, 0.37], "correction_for_the_hole's_images_already_included_eV": 2.65}}, {"line": "C 1s", "atom": "C4", "which_is": "C in Si(OEt)4 (which has no bond to the surface), bonded to 3 H and C", "atoms_like_it_with_itself": 4, "bond_lengths_ang": {"H": [1.09, 1.09, 1.09], "C": [1.51]}, "height_over_the_clean_face's_outermost_heavy_atom_ang": 3.2, "binding_energy_eV": {"r²SCAN": 289.62, "HSE06": 289.63, "PBEsol": 289.59}, "shifts": [{"from": "free Si(OEt)4's C bonded to 3 H and C", "eV": {"r²SCAN": -0.81, "HSE06": -0.81, "PBEsol": -0.85}, "initial-state_part_in_r²SCAN_eV": 0.01, "final-state_part_in_r²SCAN_eV": -0.82}], "in_r²SCAN": {"bader_charge_without_and_with_the_hole_e": [0.01, -1.11], "species'_gain_of_bader_electrons_with_the_hole": 0.05, "range_of_the_like_atoms'_initial-state_shifts_from_this_one_eV": [-0.22, 0.34], "correction_for_the_hole's_images_already_included_eV": 2.67}}], "agreement_of_the_functionals": {"shifts_whose_sign_they_agree_on": 5, "shifts_whose_sign_they_disagree_on": 0, "their_mean_span": "0.06 eV, or 5% of the shifts' mean size"}, "clean_face's_top_atoms'_binding_energies_in_r²SCAN_eV": ["O bonded to H and 2 Al, 0.0 Å deep: 535.89", "O bonded to 4 Al, 2.2 Å deep: 534.48"], "structure": {"about": "In Å, with z along the outward normal. The atoms with lines are numbered, and the rest of the species and the slab's nearest atoms follow.", "cell_ang": [[12.576, 0.0, 0.0], [-6.288, 10.891, 0.0], [0.0, 0.0, 24.0]], "atoms": ["Si1 0.00 0.00 0.00", "O2 -1.38 -0.85 -0.14", "C3 2.05 -1.75 -0.41", "C4 1.27 -3.03 -0.22", "C -0.75 1.44 2.97", "C -0.30 0.03 2.68", "O 0.55 -0.03 1.54", "H -1.35 1.83 2.15", "H 0.11 2.10 3.11", "H -1.36 1.47 3.88", "H -1.16 -0.64 2.54", "H 0.29 -0.36 3.52", "C -3.72 -1.34 -0.32", "C -2.68 -0.26 -0.15", "H -4.72 -0.89 -0.31", "H -3.58 -1.85 -1.27", "H -3.66 -2.06 0.49", "H -2.72 0.48 -0.95", "H -2.84 0.28 0.80", "C -0.22 3.88 -0.24", "C 0.59 2.61 -0.37", "O -0.30 1.50 -0.55", "H -0.83 4.02 -1.13", "H -0.86 3.84 0.64", "H 0.45 4.73 -0.13", "H 1.25 2.67 -1.25", "H 1.21 2.44 0.52", "O 1.20 -0.68 -0.88", "H 0.79 -3.34 -1.15", "H 1.95 -3.83 0.09", "H 0.50 -2.92 0.55", "H 2.52 -1.43 0.52", "H 2.80 -1.86 -1.19", "H 0.71 -1.37 -2.58", "H -3.77 0.18 -2.59", "H 1.73 0.51 -2.57", "H -4.20 -2.16 -3.42", "H -2.50 2.05 -2.60", "H 0.13 2.26 -3.22", "H 0.30 -3.74 -3.41", "O 3.12 -1.21 -3.44", "H -1.69 -2.60 -2.59", "H 0.84 5.11 -2.62", "O 2.26 3.44 -3.44", "O -0.28 3.10 -3.43", "H 2.85 -4.20 -2.63", "O -2.09 -2.37 -3.44", "O -4.95 -2.78 -3.42", "H -6.16 -1.07 -2.62", "H 3.87 -0.59 -3.42", "O -0.45 -4.36 -3.42", "O -1.38 0.25 -3.40", "O -3.91 -0.13 -3.48", "H 4.81 -5.31 -3.41", "O 2.42 -3.90 -3.43", "O 0.58 -1.67 -3.49", "O 1.45 0.83 -3.44"]}, "run_times": ["the ground state of a slab in VASP, in PBEsol and then r²SCAN and then HSE06, with its answer to a field (187 atoms): 1,957 s on 16 vCPUs (AMD EPYC).", "a core hole of a slab in VASP, in PBEsol and then r²SCAN and then HSE06, 4 runs (187 atoms): 919 to 1,741 s each on 16 vCPUs (AMD EPYC, Intel Xeon)."]}